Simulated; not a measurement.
{"step": "CH3CH2CH2CH* → CH3CH2CH2C* + H*", "face": "Ir(111)", "about": "Part of a network of reactions for the thermal atomic layer deposition of Ir on itself. The slab was cut from the crystal at rev-vdW-DF2's lattice (a = 3.859 Å), and is 11.1 Å thick, with its lowest 67% of atoms held. In rev-vdW-DF2's tests of this slab with Cl, CO and an adatom, a finer k-mesh than the energies' moved an energy of adsorption by up to 0.02 eV (1.0%), a wider cell (where the site was the same) by 0.05 eV (2.3%), and more held layers by 0.06 eV (2.9%), where the percentages are of those energies' mean size.", "method": "Plane-wave PAW DFT in our DFT code. rev-vdW-DF2 made the structures and vibrations, from starts that learned potentials proposed, and r²SCAN+rVV10, optB88-vdW and RPBE are single points on those structures. optB88-vdW is close kin to rev-vdW-DF2, so their agreement shows little, and RPBE has no dispersion, so it binds large fragments too weakly. A star marks what is adsorbed. Each fragment is alone in its cell on a clean face, where a film that grows is crowded and rough. Energies are electronic, with no zero-point energy unless they say so. The slab is Ir96, with its lowest 64 atoms held, in a cell of 1.03 nm² by 30 Å, with a dipole correction. Its k-mesh is 2×2 shifted for structures and 3×3 shifted for energies, which are extrapolated from a Gaussian smearing of 0.2 eV. Each energy had a search for lower electronic states. rev-vdW-DF2's also tested for a magnet, and the other methods have spin only where it found one. Wavenumbers are with the slab held still, so by the reduced mass the stretch of a bond to one of its atoms is too low, by up to about half where that atom is much the lighter. Reactants and products are each at their lowest found, and apart, from runs that aren't among those timed here. Atoms count as bonded within 1.22 times the sum of their covalent radii plus 0.1 Å, and hollows of different stacking aren't told apart.", "search": "The learned potential PET-MAD began 18 scans and 40 guesses with the bonds half made, and refined the lowest, which it also tried at 24 other places. Another learned potential climbed from 32 copies of the lowest tops. DFT tried 2 of the lowest paths, and a lower one may exist. Moves between sites and conformers are taken to be faster than the step. One calculator jumped between all these structures, which is the likely cause of any warning on its trajectory's energy.", "known_errors": ["Against 15 barriers of small molecules on Ru, Rh, Ir and NiAl, derived from measurements (three are those of functionals that match molecular beams, one of them RPBE), the mean absolute error was 0.41 eV (46% of the mean size) in rev-vdW-DF2, 0.50 (55%) in r²SCAN+rVV10, 0.35 (39%) in optB88-vdW and 0.16 (18%) in RPBE. On average rev-vdW-DF2 put the 7 from the gas 0.56 eV (77%) too low, the 5 splittings on the surface 0.29 eV (31%) too low and the 3 recombinations 0.28 eV (22%) too high. In rev-vdW-DF2, 29 differences between them of over 0.2 eV (0.87 on average) were 58% off, and 86% had the right sign. So rev-vdW-DF2 missed our pass mark (0.2 eV and 25%, with differences under 50% off and 85% right in sign). RPBE met it. Trends between faces are barely tested. No measured case had a halogen, a precursor or a large ligand, or was on Mo or a silicide.", "A random 162 steps were searched again on PET-MAD alone, about three times as hard and from another seed. In rev-vdW-DF2 its top was over 0.1 eV lower (about 14% of a typical barrier) in 24, and that much higher in 11. Only 10 of the lower ones were converged saddles that lead to the products, and those were at most 0.5 eV lower.", "As a test of the program alone, VASP made r²SCAN+rVV10 single points on the same structures for 1099 steps of smaller fragments without spin. Its barriers differed from our DFT code's by a mean 0.004 eV (0.6% of their mean size), and by at most 0.03."], "outcome": "The top is a saddle that was converged on DFT's forces, with a negative curvature along its mode. DFT relaxations from its two sides gave the structures before and after it. Those could stop at 0.05 eV/Å, so either may be a shelf and no true minimum. The saddle's mode hardly changes the reacting C–H distance, so it's mainly another motion, such as a turn, a slide or an approach to the slab.", "top_above_the_reactants_eV": {"rev-vdW-DF2": 0.11, "r²SCAN+rVV10": 0.13, "optB88-vdW": 0.09, "RPBE": 0.06, "range": "0.07 eV, of values near zero (0.04 eV without RPBE)"}, "reaction_energy_eV": {"rev-vdW-DF2": -0.87, "r²SCAN+rVV10": -0.94, "optB88-vdW": -0.82, "RPBE": -0.95, "range": "0.13 eV, 15% of their mean size (0.12 eV without RPBE)", "signs": "agree"}, "rates": {"about": "By transition-state theory, at kT/h over the highest in free energy of the top and the two sides, with no tunnelling, diffusion or count of equivalent paths. Where two fragments meet, a constant is per site, and is to be multiplied by both coverages. The adsorbate's atoms vibrate harmonically on a rigid slab, with imaginary modes and those under 50 cm⁻¹ raised to that, which understates the entropy of what is loosely bound.", "°C": [200, 300, 400], "forward": {"rev-vdW-DF2_zero_point_change_to_the_top_eV": 0.0, "rev-vdW-DF2_prefactor_over_the_top_at_300_°C_per_s": "2.9e+12", "log10_rate_constant_per_s": {"rev-vdW-DF2": [11.3, 11.5, 11.6], "r²SCAN+rVV10": [11.1, 11.3, 11.5], "optB88-vdW": [11.4, 11.6, 11.8], "RPBE": [11.8, 11.9, 12.0], "range": [0.7, 0.6, 0.5], "range_without_RPBE": [0.3, 0.3, 0.3]}}, "backward": {"rev-vdW-DF2_zero_point_change_to_the_top_eV": 0.07, "rev-vdW-DF2_prefactor_over_the_top_at_300_°C_per_s": "1.2e+12", "log10_rate_constant_per_s": {"rev-vdW-DF2": [1.0, 2.9, 4.2], "r²SCAN+rVV10": [0.0, 2.1, 3.6], "optB88-vdW": [1.6, 3.4, 4.7], "RPBE": [0.6, 2.6, 4.0], "range": [1.6, 1.3, 1.1], "range_without_RPBE": [1.6, 1.3, 1.1]}}}, "in_rev-vdW-DF2": {"apart": {"CH3CH2CH2CH*": "C to 2 Ir; H to 1 Ir", "CH3CH2CH2C*": "C to 3 Ir", "H*": "H to 1 Ir"}, "along_the_path": {"before": {"eV_against_the_top_on_the_structures_mesh": -0.03, "parting_C1–H2_Å": 1.11, "bonded": "C to 2 Ir"}, "top": {"eV_against_the_top_on_the_structures_mesh": 0.0, "parting_C1–H2_Å": 1.13, "bonded": "C to 2 Ir"}, "after": {"eV_against_the_top_on_the_structures_mesh": -0.86, "parting_C1–H2_Å": 2.41, "bonded": "C to 3 Ir; H to 1 Ir"}}, "at_the_top": {"bonds_to_the_slab_Å": {"C1–Ir(s)": [2.08, 2.09]}, "own_bonds_Å": {"C1–C3": 1.52, "C3–C6": 1.54, "C6–C9": 1.53}, "bader_charge_e": -0.15, "bader_charges_e": {"C1": -0.27, "C3": 0.05, "C6": 0.06, "C9": 0.02}, "work_function_eV": {"clean": 5.75, "with_it": 5.12}, "d_band_centre_of_the_bonded_atoms_when_clean_eV": -2.13, "largest_move_of_a_slab_atom_Å": 0.1, "wavenumbers_cm-1": "38i 54 74 129 191 248 270 360 391 559 737 762 820 854 945 1018 1044 1047 1175 1217 1248 1284 1318 1361 1383 1424 1438 1441 2609 2854 2912 2925 2927 2955 2987 3003", "structure_Å": "C1 0.00 0.00 1.65; H2 -0.92 0.54 2.03; C3 0.75 -0.52 2.87; H4 0.19 -1.39 3.26; H5 1.75 -0.90 2.56; C6 0.91 0.51 4.00; H7 1.29 -0.02 4.88; H8 -0.09 0.89 4.28; C9 1.83 1.68 3.67; H10 1.96 2.34 4.54; H11 2.83 1.33 3.36; H12 1.43 2.30 2.85; Ir(s) -0.42 -1.32 0.10; Ir(s) 0.93 1.02 0.10"}}, "run_times": ["a search for a fragment's poses with the learned potential PET-MAD (108 atoms): 451 s on 16 vCPUs (AMD EPYC).", "a search for a step's saddles with the learned potential PET-MAD (108 atoms): 1,356 s on 16 vCPUs (AMD EPYC).", "rev-vdW-DF2 search for a saddle and its ends in our DFT code, with the learned potential PET-MAD choosing the steps, 2 runs (108 atoms): 533 to 593 s each on 16 vCPUs (AMD EPYC).", "rev-vdW-DF2 relaxation of a slab in our DFT code (96 atoms): 58 s on 16 vCPUs (AMD EPYC).", "rev-vdW-DF2 single point on a slab in our DFT code, with a search for lower electronic states, 3 runs (96 to 108 atoms): 37 to 517 s each on 16 vCPUs (AMD EPYC).", "r²SCAN+rVV10 single point on a slab in our DFT code, with a search for lower electronic states, 2 runs (96 to 108 atoms): 276 to 295 s each on 16 vCPUs (AMD EPYC).", "optB88-vdW single point on a slab in our DFT code, with a search for lower electronic states, 2 runs (96 to 108 atoms): 70 to 98 s each on 16 vCPUs (AMD EPYC).", "RPBE single point on a slab in our DFT code, with a search for lower electronic states, 2 runs (96 to 108 atoms): 52 to 57 s each on 16 vCPUs (AMD EPYC).", "searches for saddles and their ends with a learned potential, and not DFT (108 atoms): 26 s on one shared H100.", "rev-vdW-DF2 force constants of an adsorbate by finite differences in our DFT code, 2 runs (108 atoms): 784 to 905 s each on 16 vCPUs (AMD EPYC)."]}